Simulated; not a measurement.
{"fragment": "Zn(C2H5)2", "formula": "ZnC4H10", "covered_by": "(Cp)*, 4 in the cell, or 2.3 a nm²", "abbreviations": {"Cp": "cyclopentadienyl, C5H5"}, "face": "Mo(110)", "about": "Part of a network of reactions for the thermal atomic layer deposition of Mo on itself. The slab was cut from the crystal at rev-vdW-DF2's lattice (a = 3.149 Å), and is 6.7 Å thick, with its lowest 50% of atoms held. In rev-vdW-DF2's tests of this slab with Cl, CO and an adatom, a finer k-mesh than the energies' moved an energy of adsorption by up to 0.03 eV (1.5%), a wider cell (where the site was the same) by 0.02 eV (0.8%), and more held layers by 0.02 eV (0.9%), where the percentages are of those energies' mean size. ", "method": "Plane-wave PAW DFT in our DFT code. rev-vdW-DF2 made the structures and vibrations, from starts that learned potentials proposed, and r²SCAN+rVV10, optB88-vdW and RPBE are single points on those structures. optB88-vdW is close kin to rev-vdW-DF2, so their agreement shows little. RPBE has no dispersion, so it binds large fragments too weakly, to the slab and to each other. A star marks what is adsorbed. Energies are electronic, with no zero-point energy unless they say so. PET-MAD ran with D3 dispersion. The slab is Mo100, with its lowest 50 atoms held, in a cell of 1.75 nm² by 25 Å, with a dipole correction. Its k-mesh is 2×2 shifted for structures and 3×3 for energies, which are extrapolated from a Gaussian smearing of 0.2 eV. Each energy had a search for lower electronic states. rev-vdW-DF2's also tested for a magnet, and the other methods have spin only where it found one. In a bond or a structure the slab's atoms are marked (s) and the layer's (l), and z is from the slab's highest atom under the layer alone. Atoms count as bonded within 1.22 times the sum of their covalent radii plus 0.1 Å, and hollows of different stacking aren't told apart. Wavenumbers are with the slab held still, so by the reduced mass the stretch of a bond to one of its atoms is too low, by up to about half where that atom is much the lighter. The layer is held still too, so the stretch of a heavy atom's bond to one of its light atoms can be several times too low. The layer's copies are spectators, and whatever the equation names is added to them. Every structure has that same count, which stay whole on the slab but are arranged anew, and its energy is taken against the layer alone, as its own search arranged it, which needn't be the lowest way. What is added can squeeze the spectators into the rest of a small cell, which can cost more than on a wide face at this coverage. Only a metal atom that is added, bare or in a complex, may bond to spectators, and not if one of its ligands is their like. Any other bond to one counts as another species, and so as another step. Whether such a layer would form, or last at a process's temperature, isn't tested here.", "the_layer_alone_in_rev-vdW-DF2": {"copies_by_their_bonds": {"C to 1 Mo; C to 2 Mo (×4)": 4}}, "known_errors": ["Against 9 binding energies of H, O and small molecules on Ru, Rh and Ir, derived from measurements, the mean absolute error was 0.33 eV (29% of the mean size) in rev-vdW-DF2, 0.49 (43%) in r²SCAN+rVV10, 0.33 (29%) in optB88-vdW and 0.29 (25%) in RPBE. In rev-vdW-DF2, all of them were too strong. RPBE's error is mostly that of NH₃ and two alkanes, which it binds too weakly or not at all. In rev-vdW-DF2, 7 differences between them of over 0.2 eV (0.61 on average) were 25% off, and 100% had the right sign. So rev-vdW-DF2 missed our pass mark (0.2 eV and 25%, with differences under 50% off and 85% right in sign). Trends between faces are barely tested. No measured case had a halogen, a precursor or a large ligand, or was on Mo or a compound.", "In all 26 whole reactions that were checked against tabulated enthalpies (of metal halides, carbonyls and RuO₄), all four methods put the way from the gaseous precursor to the film too far uphill, by a mean 1.6 to 1.9 eV a molecule (47% to 57% of the mean size). Their spread doesn't show this error, and how it's shared among the steps is unknown.", "That check is of clean faces. Among spectators only two values were checked, water's binding among O on Ru and CO's barrier to burning among O on Rh (with 0.44 of a layer, against the measured 0.5), and the mean absolute error was 0.18 eV (20% of the mean size) in rev-vdW-DF2, 0.33 (37%) in r²SCAN+rVV10, 0.18 (21%) in optB88-vdW and 0.27 (30%) in RPBE. These are too few for a pass.", "A lower arrangement may exist. A fragment that is no step's reactant has seldom had such a start.", "Of 161 random states and tops on covered faces, a search twice as long from another seed found one lower by over 0.1 eV for 29 (18%), by 1.12 eV at most, and only a higher one for 25. It found one for 1 of the 2 that had none.", "In 14 random cases with no spin in the narrower cells, VASP's r²SCAN+rVV10 gave the saddles' heights over their two ends within 0.008 eV of this program's on average (1.0% of their mean size), and 0.04 eV at worst."], "search": "The learned potential PET-MAD relaxed 56 starts, and then 32 changes to the lowest. The starts brought the free molecule down onto the layer or into a hole in it, or took its poses from the clean face, so a lower form may lie behind a barrier. Some were set aside, as it broke up (2 starts). Another learned potential relaxed the lowest again. DFT relaxed 5 of the proposed structures.", "reaction": "Zn(C2H5)2(g) → Zn(C2H5)2*", "its_energy_eV": {"covered": {"rev-vdW-DF2": -1.51, "r²SCAN+rVV10": -1.8, "optB88-vdW": -1.6, "RPBE": 0.29, "range": "2.09 eV, 161% of their mean size (0.29 eV without RPBE)", "signs": "differ, but only by RPBE's"}, "clean": {"rev-vdW-DF2": -1.69, "r²SCAN+rVV10": -2.01, "optB88-vdW": -1.71, "RPBE": -0.44}}, "rise_from_the_clean_face_eV": {"rev-vdW-DF2": 0.17, "r²SCAN+rVV10": 0.21, "optB88-vdW": 0.1, "RPBE": 0.73, "range": "0.63 eV, 208% of their mean size (0.11 eV without RPBE)", "signs": "agree"}, "entrance": "PET-MAD pressed the molecule through the layer onto the slab and lifted it off in several ways, and DFT relaxed only the highest point of the lowest one or two, with the height of its centre held and springs that keep its bonds from stretching far, which can raise it. A point whose layer then moved by over 0.8 Å is passed over, so the easiest way in may be lower. It lay 5.1 Å from the slab, and at -0.22 eV against the free molecule in rev-vdW-DF2. So no clear barrier over the gas was seen, but the potential may hide one further in.", "in_rev-vdW-DF2": {"bonded": "Zn to 4 Mo; C to 1 Mo", "bonded_on_the_clean_face": "Zn to 4 Mo; C to 1 Mo; H to 1 Mo", "bonds_to_the_slab_Å": {"Zn1–Mo(s)": [2.62, 2.66, 3.0, 3.15], "C9–Mo(s)": [2.4]}, "own_bonds_Å": {"Zn1–C2": 2.01, "C2–C5": 1.53, "Zn1–C9": 2.24, "C9–C12": 1.53}, "bader_charge_e": -0.49, "bader_charges_e": {"Zn1": 0.33, "C2": -0.26, "C5": 0.04, "C9": -0.38, "C12": 0.02}, "work_function_eV": {"the_layer_alone": 3.47, "with_it": 3.74}, "wavenumbers_cm-1": "40 54 65 82 93 103 133 145 186 221 228 251 268 305 408 465 603 828 896 911 927 971 981 1107 1127 1180 1212 1353 1356 1363 1383 1406 1422 1442 1451 2762 2855 2899 2902 2909 2919 2953 2957 2961 2985", "to_the_nearest_spectators_Å": ["H10–H(l) 2.09", "H7–H(l) 2.27", "H13–H(l) 2.51"], "structure_Å": "Zn1 0.00 0.00 2.05; C2 0.49 0.93 3.76; H3 -0.46 1.31 4.19; H4 1.10 1.81 3.51; C5 1.20 0.05 4.80; H6 0.59 -0.83 5.08; H7 2.16 -0.34 4.43; H8 1.42 0.60 5.73; C9 -1.23 -1.83 2.43; H10 -2.22 -2.26 2.20; H11 -1.47 -1.12 3.25; C12 -0.29 -2.90 2.99; H13 -0.11 -3.73 2.26; H14 -0.67 -3.38 3.91; H15 0.72 -2.50 3.20; Mo(s) -1.17 -1.35 0.09; Mo(s) -2.07 1.22 0.02; Mo(s) 1.55 -1.33 -0.15; Mo(s) 0.71 1.25 -0.14; H(l) -4.03 -3.26 2.53; H(l) 3.13 -0.87 2.45; H(l) 1.85 -5.28 2.49"}, "notes": ["Some of the clean face's values are from a cell of another width."], "doubts": ["Some of these results are doubtful; see the notes after them."], "notes_on_the_results": {"doubts": ["In rev-vdW-DF2 1 of 5 starts of Zn(C2H5)2* on the clean face didn't stay as they were. The lowest of those became Zn(C2H5)* + C2H5*, 0.85 eV below the given state, which may be short-lived.", "On PET-MAD 19 of 112 starts of Zn(C2H5)2* on the clean face broke up, so it may split as it lands. Its state is only the lowest that stayed whole."]}, "run_times": ["a search for a fragment's layers with the learned potential PET-MAD (190 atoms): 2,971 s on 16 vCPUs (AMD EPYC).", "anneals by molecular dynamics, and relaxations with a learned potential, and not DFT (140 atoms): 164 s on one shared H100.", "relaxations with a learned potential, and not DFT, 2 runs (140 to 155 atoms): 1 to 3 s each on one shared H100.", "rev-vdW-DF2 relaxation of a slab in our DFT code, 9 runs (140 to 155 atoms): 162 to 1,903 s each on 16 vCPUs (AMD EPYC, Intel Xeon).", "rev-vdW-DF2 single point on a slab in our DFT code, with a search for lower electronic states, 3 runs (140 atoms): 88 to 511 s each on 16 vCPUs (AMD EPYC, Intel Xeon).", "a search for a fragment's poses with the learned potential PET-MAD (115 atoms): 2,025 s on 16 vCPUs (Intel Xeon).", "a search for a fragment's poses among spectators with the learned potential PET-MAD (155 atoms): 1,407 s on 16 vCPUs (Intel Xeon).", "r²SCAN+rVV10 single point on a slab in our DFT code, with a search for lower electronic states, 4 runs (140 to 155 atoms): 330 to 471 s each on 16 vCPUs (AMD EPYC, Intel Xeon).", "optB88-vdW single point on a slab in our DFT code, with a search for lower electronic states, 4 runs (140 to 155 atoms): 108 to 210 s each on 16 vCPUs (AMD EPYC, Intel Xeon).", "RPBE single point on a slab in our DFT code, with a search for lower electronic states, 4 runs (140 to 155 atoms): 78 to 259 s each on 16 vCPUs (AMD EPYC, Intel Xeon).", "a run of our DFT code that needed more memory, 3 runs (140 to 155 atoms): 245 to 283 s each on 16 vCPUs (AMD EPYC, Intel Xeon).", "rev-vdW-DF2 single point on a slab in our DFT code, with a search for lower electronic states, 3 runs (140 to 155 atoms): 279 to 403 s each on 32 vCPUs (AMD EPYC).", "rev-vdW-DF2 force constants of an adsorbate by finite differences in our DFT code, 3 runs (155 atoms): 1,083 to 1,878 s each on 16 vCPUs (AMD EPYC, Intel Xeon).", "rev-vdW-DF2 relaxation with a molecule's height held in our DFT code, with the learned potential PET-MAD choosing the steps, 2 runs (155 atoms): 227 to 333 s each on 16 vCPUs (AMD EPYC, Intel Xeon)."]}